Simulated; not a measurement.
{"formula": "LaY2Co9", "space_group": "R-3m", "property": "Bader charges", "method": {"name": "r²SCAN, with Bader's analysis of the density", "program": "our DFT code", "known_error": "In our tests on over 100 crystals, our DFT code's and VASP's mean charges of an element differed by 0.01 e in the median, and by about 0.3 e at most, in perchlorates, where our DFT code's match a calculation with all the electrons."}, "notes": ["Sites are numbered by element in the order of the structure's list, and are given only where an element's atoms differ by 0.05 e or more.", "A Bader charge is not an oxidation state: in a salt it's usually smaller, and in an alloy it also counts how the atoms share the space.", "Our own script averages the atoms' charges, and gives any maximum of the density on a bond between two like atoms of a non-metal or metalloid to those atoms.", "Electrons between the atoms, as in an electride, count as an atom's unless the density has a maximum there.", "The remaining notes are on the crystal's structure and ground state.", "r²SCAN puts the magnetic metals Cr, Fe and Co too low in energy beside many of their compounds, so one that has been made can seem unstable, most of all where that element is among its competing phases.", "r²SCAN can give a metal moments that are too large, or that the real one lacks, and can choose the wrong order."], "structure": {"cell": {"a": 5.148, "c": 23.709}, "sites": [["La", "3a", 0, 0, 0], ["Y", "6c", 0, 0, 0.1424], ["Co", "3b", 0, 0, 0.5], ["Co", "6c", 0, 0, 0.3267], ["Co", "18h", 0.1712, 0.8288, 0.2511]], "relaxed_in": "r²SCAN", "starting_structure": "a calculated one from the Alexandria database"}, "values": {"mean_charges_e": {"La": 1.36, "Y": 1.5, "Co": -0.48}, "charges_of_unlike_sites_e": {"Co1": -0.65, "Co2": -0.27, "Co3": -0.53}, "mean_basin_volumes_Å3": {"La": 19.6, "Y": 14.6, "Co": 14.7}}, "ground_state": {"method": "r²SCAN", "program": "our DFT code", "energy_above_hull_meV_per_atom": 72, "magnetic_order": "ferromagnetic"}, "run_times": {"this_property": ["Our DFT code, r²SCAN single point with Bader charges (12 atoms, 500 k-points, spin-polarised): 45 s on 16 vCPUs (Intel Xeon)."]}}